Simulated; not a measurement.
{"formula": "Cu2CdSnSe2S2", "space_group": "Fmm2", "property": "self-trapping of a carrier as a small polaron", "of": {"carrier": "electron"}, "method": {"name": "r²SCAN supercell at one k-point, searched from several distortions in PBEsol, with the carrier's self-interaction avoided by taking its energy from an orbital of the distorted, neutral cell and its forces from a run with a twentieth of it", "program": "VASP 6.6.1, with our DFT code for the permittivities", "known_error": "In 34 cases in oxides and halides, of which only three were free holes, it agreed with measurement on whether a carrier traps itself."}, "notes": ["A starting distortion around a single atom was calculated for Sn and Cu, and for no other element.", "Only a few of the crystal's bonds and sites were distorted, so a trap elsewhere isn't ruled out.", "The values leave out spin–orbit coupling.", "The remaining notes are on the crystal's structure and ground state.", "r²SCAN puts Cu's and Ag's filled d levels too high, so such a compound's gap is typically 0.6 to 1.1 eV too narrow, and can close."], "values": {"trapping_energy_eV": 0.0}, "structure": {"cell": {"a": 8.08, "b": 8.071, "c": 11.194}, "sites": [["Cu", "8b", 0.25, 0.25, 0], ["Cd", "4a", 0, 0, 0.2282], ["Sn", "4a", 0, 0, 0.7345], ["Se", "8d", 0.2464, 0, 0.8776], ["S", "8c", 0, 0.2393, 0.5976]], "relaxed_in": "r²SCAN", "starting_structure": "a calculated one from the Open Quantum Materials Database"}, "ground_state": {"method": "r²SCAN", "program": "our DFT code", "energy_above_hull_meV_per_atom": 20, "magnetic_order": "none"}, "notes_on_the_results": {"notes": ["The supercell has 48 atoms, and its images lie 10.6 Å apart. In that cell, at one mean-value k-point, away from Γ, VASP relaxed two starting distortions with PBEsol, in which none bound the electron, and then the likeliest of them with r²SCAN. In r²SCAN, at that k-point, the undistorted cell's lowest empty orbital is 31% on Sn, 31% on Se, 26% on S and 8% on Cu, counting only what lies within spheres about the atoms, which would miss much of it if it is s-like.", "No self-trapped electron was found. From the likeliest starting structure it spread too far to count as localised in both functionals, even when the forces that it exerts on the atoms were artificially increased. So the trapping energy is given as 0. A large polaron, wider than the cell, isn't ruled out."]}, "run_times": {"this_property": ["Our DFT code, r²SCAN single point (8 atoms, 4×4×4 k-mesh): 8 s on 4 vCPUs (AMD EPYC).", "Our DFT code, r²SCAN DFPT permittivity and Born charges with their ground state (8 atoms, 4×4×4 k-mesh): 3.3 min on 16 vCPUs (AMD EPYC).", "Our DFT code, r²SCAN DFPT Γ-point phonons with their ground state (8 atoms, 4×4×4 k-mesh): 11 min on 16 vCPUs (AMD EPYC)."]}}